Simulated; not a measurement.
{"formula": "NiIn", "space_group": "Pm-3m", "property": "phonon-limited electrical resistivity", "method": {"name": "Harmonic phonons and their coupling to the electrons by linear response in r²SCAN, without spin–orbit coupling, and then the Boltzmann equation, whose result our own script scales to the converged plasma energy", "program": "dft", "known_error": "In our tests it gave 0.35 to 1.6 times the measured resistivities of 37 compounds, and typically 0.85 times."}, "notes": ["The mesh of phonons stands for a supercell 13 Å wide. The electrons' smearing of 0.4 eV, with which the phonons were calculated, can hide a weak charge-density wave. For the sums over the Fermi surface, the phonons and their coupling were interpolated onto a much denser mesh.", "The wire is a square one along an edge of the cubic cell, whose walls scatter every electron diffusely. Wires in other directions may differ: in our two tests on cubic metals, they gave up to 7% more in NiAl, and about twice as much in ReO₃.", "In our tests on 20 superconductors, λ in r²SCAN was typically 1.5 times the value inferred from experiment.", "The remaining notes are on the crystal's structure and ground state.", "A real form can lie above another if it is made at high pressure or temperature. DFT can also misrank two forms, as r²SCAN puts rutile above anatase, and hcp Co above bcc."], "caution": "The crystal's structure or ground state is in some doubt; see the notes after the results.", "structure": {"cell": {"a": 3.114}, "sites": [["Ni", "1a", 0, 0, 0], ["In", "1b", 0.5, 0.5, 0.5]], "relaxed_in": "r²SCAN", "starting_structure": "a calculated one from the Materials Project"}, "values": {"resistivity_300K_microohm_cm": 8.7, "resistivity_rise_300K_percent_per_K": 0.35, "resistivity_77K_microohm_cm": 1.8, "resistivity_of_8nm_wire_along_best_of_three_axes_300K_microohm_cm": 21, "current_weighted_mean_free_path_300K_nm": 13, "drude_lifetime_300K_fs": 12, "electronic_thermal_conductivity_by_wiedemann_franz_300K_W_per_m_K": 84, "plasma_energy_eV": 7.0, "root_mean_square_fermi_speed_1e6_m_per_s": 0.81, "states_of_both_spins_at_fermi_level_per_eV_per_atom": 0.43, "electron_phonon_coupling_lambda": 0.36, "transport_electron_phonon_coupling": 0.45, "phonon_energy_below_which_half_of_the_transport_coupling_lies_meV": 10, "phonon_energy_below_which_half_of_the_resistivity_at_77K_lies_meV": 9.7}, "ground_state": {"method": "r²SCAN", "program": "dft", "energy_above_hull_meV_per_atom": 106, "magnetic_order": "none"}, "notes_on_the_results": {"notes": ["In μΩ cm, the resistivity is 1207 times the transport coupling, λ_tr, over the square of the plasma energy in eV, times 0.98 for how fully 300 K excites the phonons, and times 0.79 for the rest: the current favours the states that scatter least, and the bands change within kT of the Fermi level. The rise with temperature and the value at 77 K are by Ziman's formula, which at 77 K lay 10 to 80% above the full Boltzmann equation in our tests.", "The mean free path isn't scaled to the converged plasma energy, and its convergence with the mesh for the Fermi surface wasn't checked. With an eighth of the points on the mesh for the Fermi surface, the resistivity comes out 2% higher, and the wire's differs by 3%. The full mesh's density of states is within 3% of the converged one. The phonons' own mesh wasn't refined. At q = (0.5, 0, 0) and q = (0.5, 0.5, 0) in the reciprocal axes of the cell that is given, where a distortion would double the primitive cell, the phonons are merely interpolated, so an instability there could be missed.", "The remaining notes are on the crystal's structure and ground state.", "The crystal lies 106 meV per atom above another structure of this formula, one from the Materials Project in space group P6/mmm."]}, "run_times": {"this_property": ["r²SCAN single point (2 atoms, 250 k-points): 5 s on 4 vCPUs (Intel Xeon).", "r²SCAN relaxation, 2 runs (2 atoms, 2 steps): 4 s (6,750 k-points) and 9 s (3,456 k-points) on 4 vCPUs.", "r²SCAN DFPT electron–phonon coupling with its ground state, Boltzmann resistivity and Eliashberg equations (2 atoms, 1,458 k-points, 54-point q-mesh, 21,296-point fine k- and q-mesh): 6.6 min on 16 vCPUs (AMD EPYC).", "Together these used 1.8 vCPU-hours."]}}